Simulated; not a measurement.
{"formula": "BaCu2", "space_group": "P6/mmm", "property": "orbital make-up of the electronic states", "method": {"name": "r²SCAN, with Löwdin's projections of the states", "program": "our DFT code", "known_error": "In our tests on 61 crystals, our DFT code and VASP agreed within 0.05 eV on a centre and 1 point on a share nine times in ten, but another choice of orbitals often changes a share by 10 to 60% of itself, and typically moves a centre by 0.1 eV, or by 0.3 for an early metal's d and 0.7 for a metal's p."}, "notes": ["Our DFT code projects the states on free atoms' orbitals, made orthogonal by Löwdin's method, and our own script averages over energy, so counts and shares are approximate.", "A shell's centre is the mean energy of the middle 80% of its filled states, over all its element's atoms, and its marks are the means around their 10% and 90% points. Its count includes its share of the bonds, so a formally empty shell has one too.", "Energies are from the Fermi level, and states are counted down to −12 eV, or −17 for Ba 5p. A shell may have gaps between its marks, so its centre is a mean and needn't be a level. Weight in a distant band can pull a mark far out, and the centre too.", "Densities of states are of both spins, and are converged to about 5%, except beside narrow peaks and in dips. Those at the Fermi level are averaged over about 0.1 eV, so beside a steep edge they take in its tail.", "The empty d shell of Ba is projected on for the shares, and not for the counts.", "The d shell of Ba is wide enough to take in part of the neighbours' states, so its weight at the Fermi level can be too high.", "These states are calculated without spin–orbit coupling, which would split Ba 5p."], "caution": "Some of these results are doubtful; see the notes after them.", "structure": {"cell": {"a": 4.357, "c": 4.479}, "sites": [["Ba", "1a", 0, 0, 0], ["Cu", "2d", "1/3", "2/3", 0.5]], "relaxed_in": "r²SCAN", "starting_structure": "a calculated one, made by putting other elements into a structure from the Materials Project or the Crystallography Open Database and relaxing it with the learned potential PET-OMat"}, "values": {"filled_shells": {"Ba 5p": {"electrons_per_atom": 6.0, "centre_eV": -13.92, "lower_mark_eV": -14.2, "upper_mark_eV": -13.7}, "Cu 3d": {"electrons_per_atom": 9.9, "centre_eV": -2.94, "lower_mark_eV": -3.5, "upper_mark_eV": -2.3}}, "states_at_the_fermi_level_per_eV_per_atom": 0.44, "mean_states_per_eV_per_atom_in_ranges_from_the_fermi_level": {"−1.5 to 0 eV": 0.33, "−0.3 to 0 eV": 0.27, "0 to 0.3 eV": 0.58, "0 to 1.5 eV": 0.88}, "shares_at_the_fermi_level_percent": {"Ba 5d": 50, "Cu 3d": 8, "the rest": 42}, "states_at_the_fermi_level_per_eV_per_atom_of_its_element": {"Ba 5d": 0.65, "Cu 3d": 0.052}}, "ground_state": {"method": "r²SCAN", "program": "our DFT code", "energy_above_hull_meV_per_atom": 42, "magnetic_order": "none"}, "notes_on_the_results": {"notes": ["Within 1.5 eV of the Fermi level the density of states, per eV and atom and averaged over about 0.1 eV, is highest (1.62) at +1.30 eV. Within 1.5 eV of the Fermi level it is lowest (0.22) at −0.25 eV.", "The rest of the states lies in shells that aren't named, such as most elements' outer s, or in no orbital, as between the atoms. At the Fermi level it is so large that the named shells are a poor description. Most metals' empty p shells aren't projected on, so their neighbours' counts and shares take in part of that weight."]}, "run_times": {"this_property": ["Our DFT code, r²SCAN single point with density of states, 2 runs (3 atoms, 800 k-points, 4,335-point k-mesh for the density of states): 10 to 11 s each on 4 vCPUs (AMD EPYC).", "Of these, the runs added for the analysis of the shells (methods run: r²SCAN) used 40 vCPU-seconds.", "Of these, the runs added for the analysis of the Fermi level (methods run: r²SCAN) used 44 vCPU-seconds.", "A calculation may also rest on runs that weren't added for it."]}}